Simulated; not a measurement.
{"formula": "Ca2Rh5ZnSi2", "space_group": "P4/mbm", "property": "electric field gradients and quadrupole couplings", "method": {"name": "r²SCAN", "program": "dft", "known_error": "In our tests on 74 crystals, 83 quadrupole couplings of various elements lay typically 10% from the measured ones, and within 25% four times in five, though small ones can be far off."}, "notes": ["The gradients are for atoms at rest. Vzz is the tensor's principal value of largest size. A coupling is the size of eQVzz/h, for the isotope's tabulated quadrupole moment Q (Stone, IAEA, INDC(NDS)-0833, 2021). A site's number counts its element's sites in the structure's order."], "caution": "Some of these results are doubtful; see the notes after them.", "values": {"sites": {"Ca": {"Vzz_1e21_V_per_m2": 3.56, "asymmetry": 0.74, "isotope": "43Ca", "quadrupole_coupling_size_MHz": 3.51, "highest_NQR_line_MHz": 0.708}, "Rh1": {"Vzz_1e21_V_per_m2": -3.95, "asymmetry": 0.01}, "Rh2": {"Vzz_1e21_V_per_m2": 1.61, "asymmetry": 0.94}, "Zn": {"Vzz_1e21_V_per_m2": 1.68, "asymmetry": 0.0, "Vzz_axis": "along c", "isotope": "67Zn", "quadrupole_coupling_size_MHz": 4.95, "highest_NQR_line_MHz": 1.48}, "Si": {"Vzz_1e21_V_per_m2": -0.72, "asymmetry": 0.85}}}, "structure": {"cell": {"a": 9.965, "c": 3.168}, "sites": [["Ca", "4g", 0.1729, 0.6729, 0], ["Rh", "2c", 0, 0.5, 0.5], ["Rh", "8j", 0.0671, 0.208, 0.5], ["Zn", "2a", 0, 0, 0], ["Si", "4g", 0.3713, 0.8713, 0]], "relaxed_in": "r²SCAN", "starting_structure": "a calculated one from the Alexandria database"}, "ground_state": {"method": "r²SCAN", "program": "dft", "energy_above_hull_meV_per_atom": 17, "magnetic_order": "none"}, "notes_on_the_results": {"notes": ["At Ca, Rh1, Rh2 and Si, a coarser mesh of k-points may change the gradient by up to a quarter, or by 0.04 × 10²¹ V/m² where it is small.", "Where the asymmetry is near 1, Vzz's sign and axis say little."]}, "run_times": {"this_property": ["r²SCAN single point with electric field gradients, 2 runs (20 atoms): 10 s (288 k-points) and 24 s (600 k-points) on 16 vCPUs."]}}